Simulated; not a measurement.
{"series": "the O vacancy in a stack of HfO₂/SiO₂ on Si(110), by its depth at interface 1, the upper (110) face of Si under SiO₂", "what_changes": "its depth, and with it the local bonds and strain, and the potential of any built-in field, which in a glass is an accident of this small cell", "about": "These values are gathered from the members' own records, and the series may have further members that aren't given here. A pair of members is compared in the methods that have both. The methods disagree on it if two put it in opposite orders, each by more than any stated margin, and it's otherwise too close to tell if one is within that margin. Signs are counted likewise. A percentage is null where the mean size is within the margin. Agreement between methods doesn't show that they're right.", "quantities": [{"quantity": "the level +2/+1, in eV over the valence edge of Si", "methods_and_checks": ["Plane-wave PAW DFT, with waves that fade out about a cutoff of 510 eV and end at 561, the one k-point (¼, ¼, ¼) and 0.01 eV of Gaussian smearing. The meta-GGA r²SCAN and the screened hybrid HSE06 each relaxed all the atoms, at a fixed lattice. Each cell is a periodic stack of 200 to 350 atoms or so, and a charge's images are corrected for in a model of layered dielectrics. Each charge has the lowest form that a search found near that site with the charge kept at the defect. Where a level lies outside the stack's gap, one of its charges is only metastable, and may lie several eV over a form that gives its carrier to the bands. A layer's band edges are calculated apart, in the same functional on a k-mesh, and lined up by the potential at its inner atoms. They are the bulk material's, and lack a thin layer's confinement, though a monolayer's are those of the lone sheet. A crystal's have r²SCAN's shift from spin–orbit coupling, which nothing else has, and a glass's lie in the tails of its bands. Against 10 measured levels of dangling bonds at Si and SiC under SiO₂, HSE06 was 0.58 eV off on average (28% of the gap). That failed our check, as it did no better between like cases than predicting no change. On Si its +1/0 levels were on average 0.31 eV too low (28%), and its 0/−1 levels 0.13 eV too high (12%). On SiC those of a C adatom over a second-layer C, which may not be the measured centre, were 2.01 eV too high (62%). Against 46 measured levels of main-group defects in bulk crystals, placed in the middle of such stacks' channels, HSE06 gave a value for 43, and was 0.13 eV off on average (7% of the gap). That missed our marks, but beat predicting no change between like cases. Against 24 measured levels of transition metals placed likewise, HSE06 was 0.18 eV off on average (13% of the gap). That passed our check. Against 9 measured levels in insulators, which are less surely assigned, HSE06 gave a value for 7, and was 0.54 eV off on average (8% of the insulator's calculated gap), mostly too low. That missed our marks, but beat predicting no change between like cases. Against 36 measured valence offsets at insulators, HSE06 was 0.73 eV off on average (36% of their size), mostly too low. That missed our marks, but beat predicting no change between like cases. HSE06's isotropic hyperfine couplings were a median of 22% from 9 measured ones. That missed our marks, but beat predicting no change between like cases. No vacancy was annealed. An ionic glass can close up around an ionised one, so charge +2 may reach lower forms, which would raise its levels. In two bulk cells of amorphous IGZO, anneals gained 0.5 to 0.9 eV, though much of that may have been the glass's own ageing."], "members": [{"member": "0.2 Å into the amorphous SiO₂ from interface 1, the upper (110) face of Si under SiO₂ (at O100, which was bonded to two Si)", "note": "In HSE06 these two charges are never the lowest together. In charge −1 the atoms ended in different forms in HSE06 and r²SCAN, so part of their difference is one of structure. A cell of twice the area moves HSE06's energy of charge +2 by +0.18 eV and −2 by +0.17 eV, so the values aren't converged to better than that. ", "HSE06": 0.2, "TASK": -0.02, "r²SCAN": -0.01}, {"member": "0.8 Å into the amorphous SiO₂ from interface 1, the upper (110) face of Si under SiO₂ (at O98, which was bonded to two Si)", "HSE06": -0.07, "HISS": -0.04, "TASK": -0.34, "r²SCAN": -0.21}, {"member": "1.2 Å into the amorphous SiO₂ from interface 1, the upper (110) face of Si under SiO₂ (at O97, which was bonded to two Si)", "note": "In HSE06 these two charges are never the lowest together. In HSE06's charge 0 one of the stack's own H atoms has left its bond (Si92–H104), which makes another defect. Its energy and levels include that reaction. In HSE06's charge +1 the atoms that have moved or rebonded reach nearly or right across the cell, so that form may need its own periodic images. A cell of twice the area gave no check of it. In a cell of twice the area, charge −2 didn't stay at the defect or gave no result, so it may be bound only by the small cell.", "TASK": -0.05, "r²SCAN": 0.01}, {"member": "1.9 Å into the amorphous SiO₂ from interface 1, the upper (110) face of Si under SiO₂ (at O209, which was bonded to two Si)", "note": "In HSE06 these two charges are never the lowest together. In r²SCAN charge +1 lies 0.30 eV lower, by its relaxation alone, once the defect has moved to a site nearby, which isn't counted here. In HSE06's charge +2 a neighbouring O has moved into the vacant site and left its own, which makes another defect. So a level between such a charge and another joins two different defects. In a cell of twice the area, charge +2 relaxed to other bonds, which is part of its change there.", "HSE06": 0.48, "HISS": 0.66, "TASK": 0.0, "r²SCAN": 0.17}, {"member": "2.5 Å into the amorphous SiO₂ from interface 1, the upper (110) face of Si under SiO₂ (at O189, which was bonded to two Si)", "note": "In HSE06 these two charges are never the lowest together. A cell of twice the area moves HSE06's energy of charge +2 by +0.63 eV, so the values aren't converged to better than that. In a cell of twice the area, charge +1 relaxed to other bonds, which is part of its change there.", "HSE06": 1.33, "HISS": 1.58, "TASK": 0.84, "r²SCAN": 1.0}, {"member": "2.2 Å into the amorphous SiO₂ from interface 2, the first interface of SiO₂ with HfO₂ (at O163, which was bonded to one Hf and one Si)", "HSE06": -0.96, "HISS": -0.96, "TASK": -1.27, "r²SCAN": -1.25}]}, {"quantity": "the level +2/0, in eV over the valence edge of Si", "methods_and_checks": ["Plane-wave PAW DFT, with waves that fade out about a cutoff of 510 eV and end at 561, the one k-point (¼, ¼, ¼) and 0.01 eV of Gaussian smearing. The meta-GGA r²SCAN and the screened hybrid HSE06 each relaxed all the atoms, at a fixed lattice. Each cell is a periodic stack of 200 to 350 atoms or so, and a charge's images are corrected for in a model of layered dielectrics. Each charge has the lowest form that a search found near that site with the charge kept at the defect. Where a level lies outside the stack's gap, one of its charges is only metastable, and may lie several eV over a form that gives its carrier to the bands. A layer's band edges are calculated apart, in the same functional on a k-mesh, and lined up by the potential at its inner atoms. They are the bulk material's, and lack a thin layer's confinement, though a monolayer's are those of the lone sheet. A crystal's have r²SCAN's shift from spin–orbit coupling, which nothing else has, and a glass's lie in the tails of its bands. Against 10 measured levels of dangling bonds at Si and SiC under SiO₂, HSE06 was 0.58 eV off on average (28% of the gap). That failed our check, as it did no better between like cases than predicting no change. On Si its +1/0 levels were on average 0.31 eV too low (28%), and its 0/−1 levels 0.13 eV too high (12%). On SiC those of a C adatom over a second-layer C, which may not be the measured centre, were 2.01 eV too high (62%). Against 46 measured levels of main-group defects in bulk crystals, placed in the middle of such stacks' channels, HSE06 gave a value for 43, and was 0.13 eV off on average (7% of the gap). That missed our marks, but beat predicting no change between like cases. Against 24 measured levels of transition metals placed likewise, HSE06 was 0.18 eV off on average (13% of the gap). That passed our check. Against 9 measured levels in insulators, which are less surely assigned, HSE06 gave a value for 7, and was 0.54 eV off on average (8% of the insulator's calculated gap), mostly too low. That missed our marks, but beat predicting no change between like cases. Against 36 measured valence offsets at insulators, HSE06 was 0.73 eV off on average (36% of their size), mostly too low. That missed our marks, but beat predicting no change between like cases. HSE06's isotropic hyperfine couplings were a median of 22% from 9 measured ones. That missed our marks, but beat predicting no change between like cases. No vacancy was annealed. An ionic glass can close up around an ionised one, so charge +2 may reach lower forms, which would raise its levels. In two bulk cells of amorphous IGZO, anneals gained 0.5 to 0.9 eV, though much of that may have been the glass's own ageing."], "members": [{"member": "0.2 Å into the amorphous SiO₂ from interface 1, the upper (110) face of Si under SiO₂ (at O100, which was bonded to two Si)", "note": "In charge −1 the atoms ended in different forms in HSE06 and r²SCAN, so part of their difference is one of structure. A cell of twice the area moves HSE06's energy of charge +2 by +0.18 eV and −2 by +0.17 eV, so the values aren't converged to better than that. ", "HSE06": -1.12, "HISS": -1.06, "TASK": -1.36, "r²SCAN": -1.35}, {"member": "1.2 Å into the amorphous SiO₂ from interface 1, the upper (110) face of Si under SiO₂ (at O97, which was bonded to two Si)", "note": "In HSE06's charge 0 one of the stack's own H atoms has left its bond (Si92–H104), which makes another defect. Its energy and levels include that reaction. In HSE06's charge +1 the atoms that have moved or rebonded reach nearly or right across the cell, so that form may need its own periodic images. A cell of twice the area gave no check of it. In a cell of twice the area, charge −2 didn't stay at the defect or gave no result, so it may be bound only by the small cell.", "HSE06": -0.45, "HISS": -0.29, "TASK": -0.78, "r²SCAN": -0.71}, {"member": "1.9 Å into the amorphous SiO₂ from interface 1, the upper (110) face of Si under SiO₂ (at O209, which was bonded to two Si)", "note": "In r²SCAN charge +1 lies 0.30 eV lower, by its relaxation alone, once the defect has moved to a site nearby, which isn't counted here. In HSE06's charge +2 a neighbouring O has moved into the vacant site and left its own, which makes another defect. So a level between such a charge and another joins two different defects. In a cell of twice the area, charge +2 relaxed to other bonds, which is part of its change there.", "HSE06": -0.18, "HISS": 0.02, "TASK": -0.68, "r²SCAN": -0.39}, {"member": "2.5 Å into the amorphous SiO₂ from interface 1, the upper (110) face of Si under SiO₂ (at O189, which was bonded to two Si)", "note": "A cell of twice the area moves HSE06's energy of charge +2 by +0.63 eV, so the values aren't converged to better than that. In a cell of twice the area, charge +1 relaxed to other bonds, which is part of its change there.", "HISS": -0.13, "TASK": -0.74, "r²SCAN": -0.59}]}, {"quantity": "the level +1/0, in eV over the valence edge of Si", "methods_and_checks": ["Plane-wave PAW DFT, with waves that fade out about a cutoff of 510 eV and end at 561, the one k-point (¼, ¼, ¼) and 0.01 eV of Gaussian smearing. The meta-GGA r²SCAN and the screened hybrid HSE06 each relaxed all the atoms, at a fixed lattice. Each cell is a periodic stack of 200 to 350 atoms or so, and a charge's images are corrected for in a model of layered dielectrics. Each charge has the lowest form that a search found near that site with the charge kept at the defect. Where a level lies outside the stack's gap, one of its charges is only metastable, and may lie several eV over a form that gives its carrier to the bands. A layer's band edges are calculated apart, in the same functional on a k-mesh, and lined up by the potential at its inner atoms. They are the bulk material's, and lack a thin layer's confinement, though a monolayer's are those of the lone sheet. A crystal's have r²SCAN's shift from spin–orbit coupling, which nothing else has, and a glass's lie in the tails of its bands. Against 10 measured levels of dangling bonds at Si and SiC under SiO₂, HSE06 was 0.58 eV off on average (28% of the gap). That failed our check, as it did no better between like cases than predicting no change. On Si its +1/0 levels were on average 0.31 eV too low (28%), and its 0/−1 levels 0.13 eV too high (12%). On SiC those of a C adatom over a second-layer C, which may not be the measured centre, were 2.01 eV too high (62%). Against 46 measured levels of main-group defects in bulk crystals, placed in the middle of such stacks' channels, HSE06 gave a value for 43, and was 0.13 eV off on average (7% of the gap). That missed our marks, but beat predicting no change between like cases. Against 24 measured levels of transition metals placed likewise, HSE06 was 0.18 eV off on average (13% of the gap). That passed our check. Against 9 measured levels in insulators, which are less surely assigned, HSE06 gave a value for 7, and was 0.54 eV off on average (8% of the insulator's calculated gap), mostly too low. That missed our marks, but beat predicting no change between like cases. Against 36 measured valence offsets at insulators, HSE06 was 0.73 eV off on average (36% of their size), mostly too low. That missed our marks, but beat predicting no change between like cases. HSE06's isotropic hyperfine couplings were a median of 22% from 9 measured ones. That missed our marks, but beat predicting no change between like cases. No vacancy was annealed. An ionic glass can close up around an ionised one, so charge +2 may reach lower forms, which would raise its levels. In two bulk cells of amorphous IGZO, anneals gained 0.5 to 0.9 eV, though much of that may have been the glass's own ageing."], "members": [{"member": "0.2 Å into the amorphous SiO₂ from interface 1, the upper (110) face of Si under SiO₂ (at O100, which was bonded to two Si)", "note": "In HSE06 these two charges are never the lowest together. In charge −1 the atoms ended in different forms in HSE06 and r²SCAN, so part of their difference is one of structure. A cell of twice the area moves HSE06's energy of charge +2 by +0.18 eV and −2 by +0.17 eV, so the values aren't converged to better than that. ", "HSE06": -2.45, "HISS": -2.38, "TASK": -2.71, "r²SCAN": -2.7}, {"member": "0.8 Å into the amorphous SiO₂ from interface 1, the upper (110) face of Si under SiO₂ (at O98, which was bonded to two Si)", "HSE06": 0.11, "HISS": 0.43, "TASK": -0.44, "r²SCAN": -0.06}, {"member": "1.2 Å into the amorphous SiO₂ from interface 1, the upper (110) face of Si under SiO₂ (at O97, which was bonded to two Si)", "note": "In HSE06 these two charges are never the lowest together. In HSE06's charge 0 one of the stack's own H atoms has left its bond (Si92–H104), which makes another defect. Its energy and levels include that reaction. In HSE06's charge +1 the atoms that have moved or rebonded reach nearly or right across the cell, so that form may need its own periodic images. A cell of twice the area gave no check of it. In a cell of twice the area, charge −2 didn't stay at the defect or gave no result, so it may be bound only by the small cell.", "HSE06": -1.14, "HISS": -0.91, "TASK": -1.5, "r²SCAN": -1.43}, {"member": "1.9 Å into the amorphous SiO₂ from interface 1, the upper (110) face of Si under SiO₂ (at O209, which was bonded to two Si)", "note": "In HSE06 these two charges are never the lowest together. In r²SCAN charge +1 lies 0.30 eV lower, by its relaxation alone, once the defect has moved to a site nearby, which isn't counted here. In HSE06's charge +2 a neighbouring O has moved into the vacant site and left its own, which makes another defect. So a level between such a charge and another joins two different defects. In a cell of twice the area, charge +2 relaxed to other bonds, which is part of its change there.", "HSE06": -0.84, "HISS": -0.62, "TASK": -1.35, "r²SCAN": -0.95}, {"member": "2.5 Å into the amorphous SiO₂ from interface 1, the upper (110) face of Si under SiO₂ (at O189, which was bonded to two Si)", "note": "In HSE06 these two charges are never the lowest together. A cell of twice the area moves HSE06's energy of charge +2 by +0.63 eV, so the values aren't converged to better than that. In a cell of twice the area, charge +1 relaxed to other bonds, which is part of its change there.", "HSE06": -1.98, "HISS": -1.84, "TASK": -2.32, "r²SCAN": -2.19}, {"member": "2.2 Å into the amorphous SiO₂ from interface 2, the first interface of SiO₂ with HfO₂ (at O163, which was bonded to one Hf and one Si)", "HSE06": -0.61, "HISS": -0.44, "TASK": -0.76, "r²SCAN": -0.82}], "agreement": {"margin": 0.05, "HISS against HSE06": {"on_each_member's_sign": {"agree": 6, "disagree": 0}, "on_each_pair's_order": {"agree": 15, "disagree": 0}, "mean_difference": 0.192, "mean_absolute_difference_as_percent_of_the_mean_size": 16.1, "mean_absolute_difference_in_changes_between_members_as_percent_of_their_mean_size": 9.1}, "TASK against HSE06": {"on_each_member's_sign": {"agree": 5, "disagree": 1}, "on_each_pair's_order": {"agree": 15, "disagree": 0}, "mean_difference": -0.362, "mean_absolute_difference_as_percent_of_the_mean_size": 30.4, "mean_absolute_difference_in_changes_between_members_as_percent_of_their_mean_size": 16.1}, "r²SCAN against HSE06": {"on_each_member's_sign": {"agree": 5, "disagree": 1}, "on_each_pair's_order": {"agree": 15, "disagree": 0}, "mean_difference": -0.207, "mean_absolute_difference_as_percent_of_the_mean_size": 17.4, "mean_absolute_difference_in_changes_between_members_as_percent_of_their_mean_size": 6.6}}}, {"quantity": "the level 0/−1, in eV over the valence edge of Si", "methods_and_checks": ["Plane-wave PAW DFT, with waves that fade out about a cutoff of 510 eV and end at 561, the one k-point (¼, ¼, ¼) and 0.01 eV of Gaussian smearing. The meta-GGA r²SCAN and the screened hybrid HSE06 each relaxed all the atoms, at a fixed lattice. Each cell is a periodic stack of 200 to 350 atoms or so, and a charge's images are corrected for in a model of layered dielectrics. Each charge has the lowest form that a search found near that site with the charge kept at the defect. Where a level lies outside the stack's gap, one of its charges is only metastable, and may lie several eV over a form that gives its carrier to the bands. A layer's band edges are calculated apart, in the same functional on a k-mesh, and lined up by the potential at its inner atoms. They are the bulk material's, and lack a thin layer's confinement, though a monolayer's are those of the lone sheet. A crystal's have r²SCAN's shift from spin–orbit coupling, which nothing else has, and a glass's lie in the tails of its bands. Against 10 measured levels of dangling bonds at Si and SiC under SiO₂, HSE06 was 0.58 eV off on average (28% of the gap). That failed our check, as it did no better between like cases than predicting no change. On Si its +1/0 levels were on average 0.31 eV too low (28%), and its 0/−1 levels 0.13 eV too high (12%). On SiC those of a C adatom over a second-layer C, which may not be the measured centre, were 2.01 eV too high (62%). Against 46 measured levels of main-group defects in bulk crystals, placed in the middle of such stacks' channels, HSE06 gave a value for 43, and was 0.13 eV off on average (7% of the gap). That missed our marks, but beat predicting no change between like cases. Against 24 measured levels of transition metals placed likewise, HSE06 was 0.18 eV off on average (13% of the gap). That passed our check. Against 9 measured levels in insulators, which are less surely assigned, HSE06 gave a value for 7, and was 0.54 eV off on average (8% of the insulator's calculated gap), mostly too low. That missed our marks, but beat predicting no change between like cases. Against 36 measured valence offsets at insulators, HSE06 was 0.73 eV off on average (36% of their size), mostly too low. That missed our marks, but beat predicting no change between like cases. HSE06's isotropic hyperfine couplings were a median of 22% from 9 measured ones. That missed our marks, but beat predicting no change between like cases. No vacancy was annealed. An ionic glass can close up around an ionised one, so charge +2 may reach lower forms, which would raise its levels. In two bulk cells of amorphous IGZO, anneals gained 0.5 to 0.9 eV, though much of that may have been the glass's own ageing."], "members": [{"member": "0.2 Å into the amorphous SiO₂ from interface 1, the upper (110) face of Si under SiO₂ (at O100, which was bonded to two Si)", "note": "In HSE06 these two charges are never the lowest together. In charge −1 the atoms ended in different forms in HSE06 and r²SCAN, so part of their difference is one of structure. A cell of twice the area moves HSE06's energy of charge +2 by +0.18 eV and −2 by +0.17 eV, so the values aren't converged to better than that. ", "HSE06": 3.07, "HISS": 3.38, "TASK": 3.29, "r²SCAN": 2.69}, {"member": "1.2 Å into the amorphous SiO₂ from interface 1, the upper (110) face of Si under SiO₂ (at O97, which was bonded to two Si)", "note": "In HSE06's charge 0 one of the stack's own H atoms has left its bond (Si92–H104), which makes another defect. Its energy and levels include that reaction. In HSE06's charge +1 the atoms that have moved or rebonded reach nearly or right across the cell, so that form may need its own periodic images. A cell of twice the area gave no check of it. In a cell of twice the area, charge −2 didn't stay at the defect or gave no result, so it may be bound only by the small cell.", "HSE06": 1.62, "HISS": 1.93, "TASK": 1.23, "r²SCAN": 1.23}], "agreement": {"margin": 0.05, "HISS against HSE06": {"on_each_member's_sign": {"agree": 2, "disagree": 0}, "on_each_pair's_order": {"agree": 1, "disagree": 0}, "mean_difference": 0.31, "mean_absolute_difference_as_percent_of_the_mean_size": 13.2, "mean_absolute_difference_in_changes_between_members_as_percent_of_their_mean_size": 0.0}, "TASK against HSE06": {"on_each_member's_sign": {"agree": 2, "disagree": 0}, "on_each_pair's_order": {"agree": 1, "disagree": 0}, "mean_difference": -0.085, "mean_absolute_difference_as_percent_of_the_mean_size": 13.0, "mean_absolute_difference_in_changes_between_members_as_percent_of_their_mean_size": 42.1}, "r²SCAN against HSE06": {"on_each_member's_sign": {"agree": 2, "disagree": 0}, "on_each_pair's_order": {"agree": 1, "disagree": 0}, "mean_difference": -0.385, "mean_absolute_difference_as_percent_of_the_mean_size": 16.4, "mean_absolute_difference_in_changes_between_members_as_percent_of_their_mean_size": 0.7}}}, {"quantity": "the level −1/−2, in eV over the valence edge of Si", "methods_and_checks": ["Plane-wave PAW DFT, with waves that fade out about a cutoff of 510 eV and end at 561, the one k-point (¼, ¼, ¼) and 0.01 eV of Gaussian smearing. The meta-GGA r²SCAN and the screened hybrid HSE06 each relaxed all the atoms, at a fixed lattice. Each cell is a periodic stack of 200 to 350 atoms or so, and a charge's images are corrected for in a model of layered dielectrics. Each charge has the lowest form that a search found near that site with the charge kept at the defect. Where a level lies outside the stack's gap, one of its charges is only metastable, and may lie several eV over a form that gives its carrier to the bands. A layer's band edges are calculated apart, in the same functional on a k-mesh, and lined up by the potential at its inner atoms. They are the bulk material's, and lack a thin layer's confinement, though a monolayer's are those of the lone sheet. A crystal's have r²SCAN's shift from spin–orbit coupling, which nothing else has, and a glass's lie in the tails of its bands. Against 10 measured levels of dangling bonds at Si and SiC under SiO₂, HSE06 was 0.58 eV off on average (28% of the gap). That failed our check, as it did no better between like cases than predicting no change. On Si its +1/0 levels were on average 0.31 eV too low (28%), and its 0/−1 levels 0.13 eV too high (12%). On SiC those of a C adatom over a second-layer C, which may not be the measured centre, were 2.01 eV too high (62%). Against 46 measured levels of main-group defects in bulk crystals, placed in the middle of such stacks' channels, HSE06 gave a value for 43, and was 0.13 eV off on average (7% of the gap). That missed our marks, but beat predicting no change between like cases. Against 24 measured levels of transition metals placed likewise, HSE06 was 0.18 eV off on average (13% of the gap). That passed our check. Against 9 measured levels in insulators, which are less surely assigned, HSE06 gave a value for 7, and was 0.54 eV off on average (8% of the insulator's calculated gap), mostly too low. That missed our marks, but beat predicting no change between like cases. Against 36 measured valence offsets at insulators, HSE06 was 0.73 eV off on average (36% of their size), mostly too low. That missed our marks, but beat predicting no change between like cases. HSE06's isotropic hyperfine couplings were a median of 22% from 9 measured ones. That missed our marks, but beat predicting no change between like cases. No vacancy was annealed. An ionic glass can close up around an ionised one, so charge +2 may reach lower forms, which would raise its levels. In two bulk cells of amorphous IGZO, anneals gained 0.5 to 0.9 eV, though much of that may have been the glass's own ageing."], "members": [{"member": "0.2 Å into the amorphous SiO₂ from interface 1, the upper (110) face of Si under SiO₂ (at O100, which was bonded to two Si)", "note": "In HSE06 these two charges are never the lowest together. In charge −1 the atoms ended in different forms in HSE06 and r²SCAN, so part of their difference is one of structure. A cell of twice the area moves HSE06's energy of charge +2 by +0.18 eV and −2 by +0.17 eV, so the values aren't converged to better than that. ", "HSE06": 1.33, "HISS": 1.69, "TASK": 1.26, "r²SCAN": 1.1}, {"member": "1.2 Å into the amorphous SiO₂ from interface 1, the upper (110) face of Si under SiO₂ (at O97, which was bonded to two Si)", "note": "In HSE06's charge 0 one of the stack's own H atoms has left its bond (Si92–H104), which makes another defect. Its energy and levels include that reaction. In HSE06's charge +1 the atoms that have moved or rebonded reach nearly or right across the cell, so that form may need its own periodic images. A cell of twice the area gave no check of it. In a cell of twice the area, charge −2 didn't stay at the defect or gave no result, so it may be bound only by the small cell."}]}, {"quantity": "the formation energy of charge +2, in eV, with atoms exchanged with their elements and the Fermi level at the valence edge of Si", "methods_and_checks": ["Plane-wave PAW DFT, with waves that fade out about a cutoff of 510 eV and end at 561, the one k-point (¼, ¼, ¼) and 0.01 eV of Gaussian smearing. The meta-GGA r²SCAN and the screened hybrid HSE06 each relaxed all the atoms, at a fixed lattice. Each cell is a periodic stack of 200 to 350 atoms or so, and a charge's images are corrected for in a model of layered dielectrics. Each charge has the lowest form that a search found near that site with the charge kept at the defect. Where a level lies outside the stack's gap, one of its charges is only metastable, and may lie several eV over a form that gives its carrier to the bands. A layer's band edges are calculated apart, in the same functional on a k-mesh, and lined up by the potential at its inner atoms. They are the bulk material's, and lack a thin layer's confinement, though a monolayer's are those of the lone sheet. A crystal's have r²SCAN's shift from spin–orbit coupling, which nothing else has, and a glass's lie in the tails of its bands. Against 10 measured levels of dangling bonds at Si and SiC under SiO₂, HSE06 was 0.58 eV off on average (28% of the gap). That failed our check, as it did no better between like cases than predicting no change. On Si its +1/0 levels were on average 0.31 eV too low (28%), and its 0/−1 levels 0.13 eV too high (12%). On SiC those of a C adatom over a second-layer C, which may not be the measured centre, were 2.01 eV too high (62%). Against 46 measured levels of main-group defects in bulk crystals, placed in the middle of such stacks' channels, HSE06 gave a value for 43, and was 0.13 eV off on average (7% of the gap). That missed our marks, but beat predicting no change between like cases. Against 24 measured levels of transition metals placed likewise, HSE06 was 0.18 eV off on average (13% of the gap). That passed our check. Against 9 measured levels in insulators, which are less surely assigned, HSE06 gave a value for 7, and was 0.54 eV off on average (8% of the insulator's calculated gap), mostly too low. That missed our marks, but beat predicting no change between like cases. Against 36 measured valence offsets at insulators, HSE06 was 0.73 eV off on average (36% of their size), mostly too low. That missed our marks, but beat predicting no change between like cases. HSE06's isotropic hyperfine couplings were a median of 22% from 9 measured ones. That missed our marks, but beat predicting no change between like cases. No vacancy was annealed. An ionic glass can close up around an ionised one, so charge +2 may reach lower forms, which would raise its levels. In two bulk cells of amorphous IGZO, anneals gained 0.5 to 0.9 eV, though much of that may have been the glass's own ageing."], "members": [{"member": "0.2 Å into the amorphous SiO₂ from interface 1, the upper (110) face of Si under SiO₂ (at O100, which was bonded to two Si)", "note": "In charge −1 the atoms ended in different forms in HSE06 and r²SCAN, so part of their difference is one of structure. A cell of twice the area moves HSE06's energy of charge +2 by +0.18 eV and −2 by +0.17 eV, so the values aren't converged to better than that. ", "HSE06": 6.53, "HISS": 6.73, "r²SCAN": 7.16}, {"member": "0.8 Å into the amorphous SiO₂ from interface 1, the upper (110) face of Si under SiO₂ (at O98, which was bonded to two Si)", "HSE06": 4.92, "HISS": 4.95, "r²SCAN": 5.33}, {"member": "1.2 Å into the amorphous SiO₂ from interface 1, the upper (110) face of Si under SiO₂ (at O97, which was bonded to two Si)", "note": "In HSE06's charge 0 one of the stack's own H atoms has left its bond (Si92–H104), which makes another defect. Its energy and levels include that reaction. In HSE06's charge +1 the atoms that have moved or rebonded reach nearly or right across the cell, so that form may need its own periodic images. A cell of twice the area gave no check of it. In a cell of twice the area, charge −2 didn't stay at the defect or gave no result, so it may be bound only by the small cell.", "HSE06": 5.95, "HISS": 6.06, "r²SCAN": 6.67}, {"member": "1.9 Å into the amorphous SiO₂ from interface 1, the upper (110) face of Si under SiO₂ (at O209, which was bonded to two Si)", "note": "In r²SCAN charge +1 lies 0.30 eV lower, by its relaxation alone, once the defect has moved to a site nearby, which isn't counted here. In HSE06's charge +2 a neighbouring O has moved into the vacant site and left its own, which makes another defect. So a level between such a charge and another joins two different defects. In a cell of twice the area, charge +2 relaxed to other bonds, which is part of its change there.", "HSE06": 5.21, "HISS": 5.21, "r²SCAN": 5.85}, {"member": "2.5 Å into the amorphous SiO₂ from interface 1, the upper (110) face of Si under SiO₂ (at O189, which was bonded to two Si)", "note": "A cell of twice the area moves HSE06's energy of charge +2 by +0.63 eV, so the values aren't converged to better than that. In a cell of twice the area, charge +1 relaxed to other bonds, which is part of its change there.", "HSE06": 4.95, "HISS": 4.91, "r²SCAN": 5.69}, {"member": "2.2 Å into the amorphous SiO₂ from interface 2, the first interface of SiO₂ with HfO₂ (at O163, which was bonded to one Hf and one Si)", "HSE06": 7.6, "HISS": 7.83, "r²SCAN": 8.27}], "agreement": {"margin": 0.05, "all methods": {"on_each_member's_sign": {"agree": 6, "disagree": 0}, "on_each_pair's_order": {"agree": 14, "disagree": 0, "too_close_to_tell": 1}}, "HISS against HSE06": {"on_each_member's_sign": {"agree": 6, "disagree": 0}, "on_each_pair's_order": {"agree": 14, "disagree": 0, "too_close_to_tell": 1}, "mean_difference": 0.0883, "mean_absolute_difference_as_percent_of_the_mean_size": 1.7, "mean_absolute_difference_in_changes_between_members_as_percent_of_their_mean_size": 10.8}, "r²SCAN against HSE06": {"on_each_member's_sign": {"agree": 6, "disagree": 0}, "on_each_pair's_order": {"agree": 14, "disagree": 0, "too_close_to_tell": 1}, "mean_difference": 0.635, "mean_absolute_difference_as_percent_of_the_mean_size": 10.8, "mean_absolute_difference_in_changes_between_members_as_percent_of_their_mean_size": 10.3}}}, {"quantity": "the formation energy of charge +1, in eV, with atoms exchanged with their elements and the Fermi level at the valence edge of Si", "methods_and_checks": ["Plane-wave PAW DFT, with waves that fade out about a cutoff of 510 eV and end at 561, the one k-point (¼, ¼, ¼) and 0.01 eV of Gaussian smearing. The meta-GGA r²SCAN and the screened hybrid HSE06 each relaxed all the atoms, at a fixed lattice. Each cell is a periodic stack of 200 to 350 atoms or so, and a charge's images are corrected for in a model of layered dielectrics. Each charge has the lowest form that a search found near that site with the charge kept at the defect. Where a level lies outside the stack's gap, one of its charges is only metastable, and may lie several eV over a form that gives its carrier to the bands. A layer's band edges are calculated apart, in the same functional on a k-mesh, and lined up by the potential at its inner atoms. They are the bulk material's, and lack a thin layer's confinement, though a monolayer's are those of the lone sheet. A crystal's have r²SCAN's shift from spin–orbit coupling, which nothing else has, and a glass's lie in the tails of its bands. Against 10 measured levels of dangling bonds at Si and SiC under SiO₂, HSE06 was 0.58 eV off on average (28% of the gap). That failed our check, as it did no better between like cases than predicting no change. On Si its +1/0 levels were on average 0.31 eV too low (28%), and its 0/−1 levels 0.13 eV too high (12%). On SiC those of a C adatom over a second-layer C, which may not be the measured centre, were 2.01 eV too high (62%). Against 46 measured levels of main-group defects in bulk crystals, placed in the middle of such stacks' channels, HSE06 gave a value for 43, and was 0.13 eV off on average (7% of the gap). That missed our marks, but beat predicting no change between like cases. Against 24 measured levels of transition metals placed likewise, HSE06 was 0.18 eV off on average (13% of the gap). That passed our check. Against 9 measured levels in insulators, which are less surely assigned, HSE06 gave a value for 7, and was 0.54 eV off on average (8% of the insulator's calculated gap), mostly too low. That missed our marks, but beat predicting no change between like cases. Against 36 measured valence offsets at insulators, HSE06 was 0.73 eV off on average (36% of their size), mostly too low. That missed our marks, but beat predicting no change between like cases. HSE06's isotropic hyperfine couplings were a median of 22% from 9 measured ones. That missed our marks, but beat predicting no change between like cases. No vacancy was annealed. An ionic glass can close up around an ionised one, so charge +2 may reach lower forms, which would raise its levels. In two bulk cells of amorphous IGZO, anneals gained 0.5 to 0.9 eV, though much of that may have been the glass's own ageing."], "members": [{"member": "0.2 Å into the amorphous SiO₂ from interface 1, the upper (110) face of Si under SiO₂ (at O100, which was bonded to two Si)", "note": "In charge −1 the atoms ended in different forms in HSE06 and r²SCAN, so part of their difference is one of structure. A cell of twice the area moves HSE06's energy of charge +2 by +0.18 eV and −2 by +0.17 eV, so the values aren't converged to better than that. ", "HSE06": 6.73, "HISS": 6.98, "r²SCAN": 7.15}, {"member": "0.8 Å into the amorphous SiO₂ from interface 1, the upper (110) face of Si under SiO₂ (at O98, which was bonded to two Si)", "HSE06": 4.85, "HISS": 4.92, "r²SCAN": 5.12}, {"member": "1.2 Å into the amorphous SiO₂ from interface 1, the upper (110) face of Si under SiO₂ (at O97, which was bonded to two Si)", "note": "In HSE06's charge 0 one of the stack's own H atoms has left its bond (Si92–H104), which makes another defect. Its energy and levels include that reaction. In HSE06's charge +1 the atoms that have moved or rebonded reach nearly or right across the cell, so that form may need its own periodic images. A cell of twice the area gave no check of it. In a cell of twice the area, charge −2 didn't stay at the defect or gave no result, so it may be bound only by the small cell.", "HSE06": 6.2, "HISS": 6.38, "r²SCAN": 6.68}, {"member": "1.9 Å into the amorphous SiO₂ from interface 1, the upper (110) face of Si under SiO₂ (at O209, which was bonded to two Si)", "note": "In r²SCAN charge +1 lies 0.30 eV lower, by its relaxation alone, once the defect has moved to a site nearby, which isn't counted here. In HSE06's charge +2 a neighbouring O has moved into the vacant site and left its own, which makes another defect. So a level between such a charge and another joins two different defects. In a cell of twice the area, charge +2 relaxed to other bonds, which is part of its change there.", "HSE06": 5.69, "HISS": 5.87, "r²SCAN": 6.02}, {"member": "2.5 Å into the amorphous SiO₂ from interface 1, the upper (110) face of Si under SiO₂ (at O189, which was bonded to two Si)", "note": "A cell of twice the area moves HSE06's energy of charge +2 by +0.63 eV, so the values aren't converged to better than that. In a cell of twice the area, charge +1 relaxed to other bonds, which is part of its change there.", "HSE06": 6.28, "HISS": 6.48, "r²SCAN": 6.69}, {"member": "2.2 Å into the amorphous SiO₂ from interface 2, the first interface of SiO₂ with HfO₂ (at O163, which was bonded to one Hf and one Si)", "HSE06": 6.64, "HISS": 6.87, "r²SCAN": 7.02}], "agreement": {"margin": 0.05, "all methods": {"on_each_member's_sign": {"agree": 6, "disagree": 0}, "on_each_pair's_order": {"agree": 14, "disagree": 0, "too_close_to_tell": 1}}, "HISS against HSE06": {"on_each_member's_sign": {"agree": 6, "disagree": 0}, "on_each_pair's_order": {"agree": 15, "disagree": 0}, "mean_difference": 0.185, "mean_absolute_difference_as_percent_of_the_mean_size": 3.1, "mean_absolute_difference_in_changes_between_members_as_percent_of_their_mean_size": 8.7}, "r²SCAN against HSE06": {"on_each_member's_sign": {"agree": 6, "disagree": 0}, "on_each_pair's_order": {"agree": 14, "disagree": 0, "too_close_to_tell": 1}, "mean_difference": 0.382, "mean_absolute_difference_as_percent_of_the_mean_size": 6.3, "mean_absolute_difference_in_changes_between_members_as_percent_of_their_mean_size": 10.9}}}, {"quantity": "the formation energy of charge 0, in eV, with atoms exchanged with their elements", "methods_and_checks": ["Plane-wave PAW DFT, with waves that fade out about a cutoff of 510 eV and end at 561, the one k-point (¼, ¼, ¼) and 0.01 eV of Gaussian smearing. The meta-GGA r²SCAN and the screened hybrid HSE06 each relaxed all the atoms, at a fixed lattice. Each cell is a periodic stack of 200 to 350 atoms or so, and a charge's images are corrected for in a model of layered dielectrics. Each charge has the lowest form that a search found near that site with the charge kept at the defect. Where a level lies outside the stack's gap, one of its charges is only metastable, and may lie several eV over a form that gives its carrier to the bands. A layer's band edges are calculated apart, in the same functional on a k-mesh, and lined up by the potential at its inner atoms. They are the bulk material's, and lack a thin layer's confinement, though a monolayer's are those of the lone sheet. A crystal's have r²SCAN's shift from spin–orbit coupling, which nothing else has, and a glass's lie in the tails of its bands. Against 10 measured levels of dangling bonds at Si and SiC under SiO₂, HSE06 was 0.58 eV off on average (28% of the gap). That failed our check, as it did no better between like cases than predicting no change. On Si its +1/0 levels were on average 0.31 eV too low (28%), and its 0/−1 levels 0.13 eV too high (12%). On SiC those of a C adatom over a second-layer C, which may not be the measured centre, were 2.01 eV too high (62%). Against 46 measured levels of main-group defects in bulk crystals, placed in the middle of such stacks' channels, HSE06 gave a value for 43, and was 0.13 eV off on average (7% of the gap). That missed our marks, but beat predicting no change between like cases. Against 24 measured levels of transition metals placed likewise, HSE06 was 0.18 eV off on average (13% of the gap). That passed our check. Against 9 measured levels in insulators, which are less surely assigned, HSE06 gave a value for 7, and was 0.54 eV off on average (8% of the insulator's calculated gap), mostly too low. That missed our marks, but beat predicting no change between like cases. Against 36 measured valence offsets at insulators, HSE06 was 0.73 eV off on average (36% of their size), mostly too low. That missed our marks, but beat predicting no change between like cases. HSE06's isotropic hyperfine couplings were a median of 22% from 9 measured ones. That missed our marks, but beat predicting no change between like cases. No vacancy was annealed. An ionic glass can close up around an ionised one, so charge +2 may reach lower forms, which would raise its levels. In two bulk cells of amorphous IGZO, anneals gained 0.5 to 0.9 eV, though much of that may have been the glass's own ageing."], "members": [{"member": "0.2 Å into the amorphous SiO₂ from interface 1, the upper (110) face of Si under SiO₂ (at O100, which was bonded to two Si)", "note": "In charge −1 the atoms ended in different forms in HSE06 and r²SCAN, so part of their difference is one of structure. A cell of twice the area moves HSE06's energy of charge +2 by +0.18 eV and −2 by +0.17 eV, so the values aren't converged to better than that. ", "HSE06": 4.28, "HISS": 4.6, "r²SCAN": 4.45}, {"member": "0.8 Å into the amorphous SiO₂ from interface 1, the upper (110) face of Si under SiO₂ (at O98, which was bonded to two Si)", "HSE06": 4.96, "HISS": 5.34, "r²SCAN": 5.07}, {"member": "1.2 Å into the amorphous SiO₂ from interface 1, the upper (110) face of Si under SiO₂ (at O97, which was bonded to two Si)", "note": "In HSE06's charge 0 one of the stack's own H atoms has left its bond (Si92–H104), which makes another defect. Its energy and levels include that reaction. In HSE06's charge +1 the atoms that have moved or rebonded reach nearly or right across the cell, so that form may need its own periodic images. A cell of twice the area gave no check of it. In a cell of twice the area, charge −2 didn't stay at the defect or gave no result, so it may be bound only by the small cell.", "HSE06": 5.06, "HISS": 5.47, "r²SCAN": 5.25}, {"member": "1.9 Å into the amorphous SiO₂ from interface 1, the upper (110) face of Si under SiO₂ (at O209, which was bonded to two Si)", "note": "In r²SCAN charge +1 lies 0.30 eV lower, by its relaxation alone, once the defect has moved to a site nearby, which isn't counted here. In HSE06's charge +2 a neighbouring O has moved into the vacant site and left its own, which makes another defect. So a level between such a charge and another joins two different defects. In a cell of twice the area, charge +2 relaxed to other bonds, which is part of its change there.", "HSE06": 4.86, "HISS": 5.24, "r²SCAN": 5.07}, {"member": "2.5 Å into the amorphous SiO₂ from interface 1, the upper (110) face of Si under SiO₂ (at O189, which was bonded to two Si)", "note": "A cell of twice the area moves HSE06's energy of charge +2 by +0.63 eV, so the values aren't converged to better than that. In a cell of twice the area, charge +1 relaxed to other bonds, which is part of its change there.", "HSE06": 4.3, "HISS": 4.64, "r²SCAN": 4.51}, {"member": "2.2 Å into the amorphous SiO₂ from interface 2, the first interface of SiO₂ with HfO₂ (at O163, which was bonded to one Hf and one Si)", "HSE06": 6.02, "HISS": 6.43, "r²SCAN": 6.2}], "agreement": {"margin": 0.05, "all methods": {"on_each_member's_sign": {"agree": 6, "disagree": 0}, "on_each_pair's_order": {"agree": 13, "disagree": 0, "too_close_to_tell": 2}}, "HISS against HSE06": {"on_each_member's_sign": {"agree": 6, "disagree": 0}, "on_each_pair's_order": {"agree": 14, "disagree": 0, "too_close_to_tell": 1}, "mean_difference": 0.373, "mean_absolute_difference_as_percent_of_the_mean_size": 7.6, "mean_absolute_difference_in_changes_between_members_as_percent_of_their_mean_size": 6.0}, "r²SCAN against HSE06": {"on_each_member's_sign": {"agree": 6, "disagree": 0}, "on_each_pair's_order": {"agree": 13, "disagree": 0, "too_close_to_tell": 2}, "mean_difference": 0.178, "mean_absolute_difference_as_percent_of_the_mean_size": 3.6, "mean_absolute_difference_in_changes_between_members_as_percent_of_their_mean_size": 5.7}}}, {"quantity": "the formation energy of charge −1, in eV, with atoms exchanged with their elements and the Fermi level at the valence edge of Si", "methods_and_checks": ["Plane-wave PAW DFT, with waves that fade out about a cutoff of 510 eV and end at 561, the one k-point (¼, ¼, ¼) and 0.01 eV of Gaussian smearing. The meta-GGA r²SCAN and the screened hybrid HSE06 each relaxed all the atoms, at a fixed lattice. Each cell is a periodic stack of 200 to 350 atoms or so, and a charge's images are corrected for in a model of layered dielectrics. Each charge has the lowest form that a search found near that site with the charge kept at the defect. Where a level lies outside the stack's gap, one of its charges is only metastable, and may lie several eV over a form that gives its carrier to the bands. A layer's band edges are calculated apart, in the same functional on a k-mesh, and lined up by the potential at its inner atoms. They are the bulk material's, and lack a thin layer's confinement, though a monolayer's are those of the lone sheet. A crystal's have r²SCAN's shift from spin–orbit coupling, which nothing else has, and a glass's lie in the tails of its bands. Against 10 measured levels of dangling bonds at Si and SiC under SiO₂, HSE06 was 0.58 eV off on average (28% of the gap). That failed our check, as it did no better between like cases than predicting no change. On Si its +1/0 levels were on average 0.31 eV too low (28%), and its 0/−1 levels 0.13 eV too high (12%). On SiC those of a C adatom over a second-layer C, which may not be the measured centre, were 2.01 eV too high (62%). Against 46 measured levels of main-group defects in bulk crystals, placed in the middle of such stacks' channels, HSE06 gave a value for 43, and was 0.13 eV off on average (7% of the gap). That missed our marks, but beat predicting no change between like cases. Against 24 measured levels of transition metals placed likewise, HSE06 was 0.18 eV off on average (13% of the gap). That passed our check. Against 9 measured levels in insulators, which are less surely assigned, HSE06 gave a value for 7, and was 0.54 eV off on average (8% of the insulator's calculated gap), mostly too low. That missed our marks, but beat predicting no change between like cases. Against 36 measured valence offsets at insulators, HSE06 was 0.73 eV off on average (36% of their size), mostly too low. That missed our marks, but beat predicting no change between like cases. HSE06's isotropic hyperfine couplings were a median of 22% from 9 measured ones. That missed our marks, but beat predicting no change between like cases. No vacancy was annealed. An ionic glass can close up around an ionised one, so charge +2 may reach lower forms, which would raise its levels. In two bulk cells of amorphous IGZO, anneals gained 0.5 to 0.9 eV, though much of that may have been the glass's own ageing."], "members": [{"member": "0.2 Å into the amorphous SiO₂ from interface 1, the upper (110) face of Si under SiO₂ (at O100, which was bonded to two Si)", "note": "In charge −1 the atoms ended in different forms in HSE06 and r²SCAN, so part of their difference is one of structure. A cell of twice the area moves HSE06's energy of charge +2 by +0.18 eV and −2 by +0.17 eV, so the values aren't converged to better than that. ", "HSE06": 7.35, "HISS": 7.99, "r²SCAN": 7.15}, {"member": "1.2 Å into the amorphous SiO₂ from interface 1, the upper (110) face of Si under SiO₂ (at O97, which was bonded to two Si)", "note": "In HSE06's charge 0 one of the stack's own H atoms has left its bond (Si92–H104), which makes another defect. Its energy and levels include that reaction. In HSE06's charge +1 the atoms that have moved or rebonded reach nearly or right across the cell, so that form may need its own periodic images. A cell of twice the area gave no check of it. In a cell of twice the area, charge −2 didn't stay at the defect or gave no result, so it may be bound only by the small cell.", "HSE06": 6.68, "HISS": 7.4, "r²SCAN": 6.48}], "agreement": {"margin": 0.05, "all methods": {"on_each_member's_sign": {"agree": 2, "disagree": 0}, "on_each_pair's_order": {"agree": 1, "disagree": 0}}, "HISS against HSE06": {"on_each_member's_sign": {"agree": 2, "disagree": 0}, "on_each_pair's_order": {"agree": 1, "disagree": 0}, "mean_difference": 0.68, "mean_absolute_difference_as_percent_of_the_mean_size": 9.7, "mean_absolute_difference_in_changes_between_members_as_percent_of_their_mean_size": 11.9}, "r²SCAN against HSE06": {"on_each_member's_sign": {"agree": 2, "disagree": 0}, "on_each_pair's_order": {"agree": 1, "disagree": 0}, "mean_difference": -0.2, "mean_absolute_difference_as_percent_of_the_mean_size": 2.9, "mean_absolute_difference_in_changes_between_members_as_percent_of_their_mean_size": 0.0}}}, {"quantity": "the formation energy of charge −2, in eV, with atoms exchanged with their elements and the Fermi level at the valence edge of Si", "methods_and_checks": ["Plane-wave PAW DFT, with waves that fade out about a cutoff of 510 eV and end at 561, the one k-point (¼, ¼, ¼) and 0.01 eV of Gaussian smearing. The meta-GGA r²SCAN and the screened hybrid HSE06 each relaxed all the atoms, at a fixed lattice. Each cell is a periodic stack of 200 to 350 atoms or so, and a charge's images are corrected for in a model of layered dielectrics. Each charge has the lowest form that a search found near that site with the charge kept at the defect. Where a level lies outside the stack's gap, one of its charges is only metastable, and may lie several eV over a form that gives its carrier to the bands. A layer's band edges are calculated apart, in the same functional on a k-mesh, and lined up by the potential at its inner atoms. They are the bulk material's, and lack a thin layer's confinement, though a monolayer's are those of the lone sheet. A crystal's have r²SCAN's shift from spin–orbit coupling, which nothing else has, and a glass's lie in the tails of its bands. Against 10 measured levels of dangling bonds at Si and SiC under SiO₂, HSE06 was 0.58 eV off on average (28% of the gap). That failed our check, as it did no better between like cases than predicting no change. On Si its +1/0 levels were on average 0.31 eV too low (28%), and its 0/−1 levels 0.13 eV too high (12%). On SiC those of a C adatom over a second-layer C, which may not be the measured centre, were 2.01 eV too high (62%). Against 46 measured levels of main-group defects in bulk crystals, placed in the middle of such stacks' channels, HSE06 gave a value for 43, and was 0.13 eV off on average (7% of the gap). That missed our marks, but beat predicting no change between like cases. Against 24 measured levels of transition metals placed likewise, HSE06 was 0.18 eV off on average (13% of the gap). That passed our check. Against 9 measured levels in insulators, which are less surely assigned, HSE06 gave a value for 7, and was 0.54 eV off on average (8% of the insulator's calculated gap), mostly too low. That missed our marks, but beat predicting no change between like cases. Against 36 measured valence offsets at insulators, HSE06 was 0.73 eV off on average (36% of their size), mostly too low. That missed our marks, but beat predicting no change between like cases. HSE06's isotropic hyperfine couplings were a median of 22% from 9 measured ones. That missed our marks, but beat predicting no change between like cases. No vacancy was annealed. An ionic glass can close up around an ionised one, so charge +2 may reach lower forms, which would raise its levels. In two bulk cells of amorphous IGZO, anneals gained 0.5 to 0.9 eV, though much of that may have been the glass's own ageing."], "members": [{"member": "0.2 Å into the amorphous SiO₂ from interface 1, the upper (110) face of Si under SiO₂ (at O100, which was bonded to two Si)", "note": "In charge −1 the atoms ended in different forms in HSE06 and r²SCAN, so part of their difference is one of structure. A cell of twice the area moves HSE06's energy of charge +2 by +0.18 eV and −2 by +0.17 eV, so the values aren't converged to better than that. ", "HSE06": 8.68, "HISS": 9.68, "r²SCAN": 8.25}, {"member": "1.2 Å into the amorphous SiO₂ from interface 1, the upper (110) face of Si under SiO₂ (at O97, which was bonded to two Si)", "note": "In HSE06's charge 0 one of the stack's own H atoms has left its bond (Si92–H104), which makes another defect. Its energy and levels include that reaction. In HSE06's charge +1 the atoms that have moved or rebonded reach nearly or right across the cell, so that form may need its own periodic images. A cell of twice the area gave no check of it. In a cell of twice the area, charge −2 didn't stay at the defect or gave no result, so it may be bound only by the small cell.", "HSE06": 8.51, "HISS": 9.63}], "agreement": {"margin": 0.05, "all methods": {"on_each_member's_sign": {"agree": 2, "disagree": 0}, "on_each_pair's_order": {"agree": 0, "disagree": 0, "too_close_to_tell": 1}}, "HISS against HSE06": {"on_each_member's_sign": {"agree": 2, "disagree": 0}, "on_each_pair's_order": {"agree": 0, "disagree": 0, "too_close_to_tell": 1}, "mean_difference": 1.06, "mean_absolute_difference_as_percent_of_the_mean_size": 12.3, "mean_absolute_difference_in_changes_between_members_as_percent_of_their_mean_size": 70.6}}}]}